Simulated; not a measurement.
{"material": "amorphous In₄₇Hf₂₇Sn₁₉W₇ oxide", "nominal_atomic_percent": {"Hf": 9.52, "In": 16.58, "O": 64.73, "Sn": 6.7, "W": 2.47}, "how_its_cells_were_made": "The learned potential PET-MAD-S 1.6 cooled 6 melts of about 99 atoms (starting temperature 3600 to 4400 K) at 79 to 96 K/ps, with its pressure corrected to DFT's, to 45% of their starting temperature, and then to 300 K in a few ps. VASP, in r²SCAN+rVV10 without spin, then relaxed each glass's atoms and volume at 0 K. Springs kept the hot anions from pairing. So fast a quench leaves more disorder than a real glass has, and the composition may really crystallise or unmix.", "cells": 6, "density": {"method": "The volume that VASP's r²SCAN+rVV10 gave after the learned potential's quench.", "known_error": "It was 4% from the measured density (root mean square) in 45 oxide glasses and dense films.", "g_per_cm3": 7.48}, "thermal_conductivity": {"method": "Calculated by the harmonic theory of Allen and Feldman, in r²SCAN+rVV10 without spin, by our plane-wave PAW DFT code. That relaxed each cell's atoms again at its volume, to 0.003 eV/Å, and found its force constants by perturbation theory, at 500 eV and Γ. They were interpolated to 4×4×4 wavevectors, with the long-ranged forces of the Born charges. A mode's diffusivity sums its couplings to the others by the heat flux, and we gave that sum's delta function a Gaussian's standard deviation of 1 to 1.1 meV, which is four spacings of the lower half of the modes. The modes have Bose–Einstein statistics, and the structure is frozen at every temperature. Anharmonicity, the long free paths of sound waves, any electrons' heat and a film's interfaces are left out.", "known_error": "It usually reads low, and it failed its check on films. For about 55 bulk oxide glasses at room temperature, it gave a median 0.8 of the measured value, and 0.65 to 1.1 for eight in ten. About a quarter of those were measured as diffusivities, which we multiplied by our own heat capacities. For 19 oxide and nitride films the median was 0.8 too, but that range was 0.5 to 1.6, and it predicted the changes between one laboratory's films no better than assuming none. In–Zn and In–Ga–Zn oxides read 0.45 to 0.75, and no oxide of Hf or Zr could be checked. Other temperatures are nearly unchecked, and the cold values can be much lower still, as Si₃N₄'s was at 100 K.", "numerical_tests": "In tests on three to fourteen oxide cells each, other k-points, a higher cutoff or HSE06 moved the value at 300 K by under 2%. Twice the atoms moved Al₂O₃'s by 2%, and SiO₂'s by −1 ± 8%. VASP's force constants, with our own sum, agreed within 3% in two cells.", "cautions": ["Some of these results are doubtful; see the notes after them."], "at_300_k_w_per_m_k": 0.761, "its_standard_error_over_the_cells": 0.01, "by_cell_at_300_k_w_per_m_k": {"1": 0.793, "2": 0.746, "3": 0.771, "4": 0.78, "5": 0.75, "6": 0.729}, "thermal_diffusivity_at_300_k_mm2_per_s": 0.312, "by_temperature_w_per_m_k": {"100 K": 0.412, "150 K": 0.547, "200 K": 0.644, "250 K": 0.713, "300 K": 0.761, "400 K": 0.822, "500 K": 0.855, "600 K": 0.875}, "notes_on_the_results": {"cautions": ["In cell 3, some interpolated modes away from Γ are imaginary, and are left out."]}}, "minimum_thermal_conductivity": {"method": "Cahill and Pohl's formula, for comparison, with the speeds of sound from Voigt's averages of VASP's r²SCAN+rVV10 elastic constants. For those a learned potential proposed how the ions follow a strain.", "known_error": "For about 75 oxides and nitrides, the value at 300 K was a median 1.0 times the measured one, and 0.7 to 1.6 for eight in ten. Such cells' Young's moduli average about a fifth under the measured ones, so the speeds are probably a tenth low.", "longitudinal_and_transverse_speeds_km_per_s": [4.7, 2.4], "at_300_k_w_per_m_k": 0.86, "at_high_temperature_w_per_m_k": 0.95}, "thermodynamics": {"method": "Our harmonic sums over the same r²SCAN+rVV10 modes of our DFT code, at constant volume.", "known_error": "They weren't checked against measurements. They leave out anharmonicity, expansion, the glass transition and the configurational entropy.", "heat_capacity_j_per_g_k": {"100 K": 0.145, "150 K": 0.211, "200 K": 0.261, "250 K": 0.299, "300 K": 0.326, "400 K": 0.361, "500 K": 0.381, "600 K": 0.393}, "vibrational_entropy_at_300_k_j_per_k_and_mole_of_atoms": 21.4, "zero_point_energy_mev_per_atom": 65.2}, "vibrations": {"method": "Our sums over the same harmonic r²SCAN+rVV10 modes and Allen–Feldman diffusivities of our DFT code, with the cells pooled. A participation ratio is 1 where all atoms share a mode's energy equally.", "known_error": "They weren't checked against measurements. In four cells of various glasses, VASP's wavenumbers agreed within about 5 cm⁻¹ (root mean square). So small a cell describes the lowest band poorly, and overstates a localised mode's participation ratio.", "columns": ["per cent of the modes", "their mean diffusivity in mm²/s", "per cent of the conductivity at 300 K", "their mean participation ratio at Γ", "per cent of the infrared intensity at Γ, by the Born charges of every cell"], "by_wavenumber_per_cm": {"0 to 50": [2.2, 0.72, 6.6, 0.19, 0.2], "50 to 100": [9.3, 0.452, 17.2, 0.26, 1.1], "100 to 150": [10.7, 0.39, 16.9, 0.3, 1.9], "150 to 200": [9.5, 0.343, 12.8, 0.36, 4.0], "200 to 250": [8.8, 0.266, 8.9, 0.37, 6.9], "250 to 300": [7.3, 0.239, 6.3, 0.35, 9.2], "300 to 350": [6.5, 0.243, 5.4, 0.31, 11.0], "350 to 400": [6.2, 0.241, 4.8, 0.28, 10.5], "400 to 450": [6.5, 0.235, 4.5, 0.27, 10.9], "450 to 500": [6.4, 0.26, 4.6, 0.26, 11.8], "500 to 550": [5.7, 0.26, 3.7, 0.24, 8.7], "550 to 600": [5.2, 0.244, 2.9, 0.24, 7.0], "600 to 650": [4.6, 0.232, 2.2, 0.2, 4.7], "650 to 700": [3.9, 0.23, 1.7, 0.18, 4.4], "700 to 750": [3.1, 0.175, 0.9, 0.13, 3.0], "750 to 800": [2.2, 0.098, 0.3, 0.1, 1.9], "800 to 850": [0.9, 0.092, 0.1, 0.05, 1.5], "850 to 900": [0.5, 0.021, 0.0, 0.03, 0.7], "900 to 950": [0.2, 0.025, 0.0, 0.02, 0.2], "950 to 1000": [0.3, 0.025, 0.0, 0.03, 0.4]}}, "dielectric_response": {"method": "Perturbation theory in r²SCAN+rVV10 by our DFT code, on a shifted 2×2×2 mesh, with the ions' part from the harmonic modes at Γ. One soft mode can dominate that part in a cell, so these are medians over every cell.", "known_error": "These weren't themselves checked against measurements. In 356 oxide cells both constants were a median 2% above those of a method in VASP, whose static constant erred by about 25% against measured oxides. That one was 1.6 to 1.8 times too high for five of nine films with much La or Zr, and only 0.4 to 0.6 of the four highest measured constants, those of Nb₂O₅, SrTa₂O₆, LaLuO₃ and a bismuth borate.", "electronic_dielectric_constant": 4.32, "static_dielectric_constant": 17.2, "mean_born_charges_e": {"Hf": 4.93, "In": 3.37, "O": -2.25, "Sn": 4.14, "W": 6.17}}, "run_times": ["r²SCAN+rVV10 relaxation, perturbation theory with a field and Allen–Feldman sums in our DFT code, 6 runs (96 to 104 atoms): 616 to 876 s each on 16 vCPUs (AMD EPYC)."]}